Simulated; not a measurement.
{"formula": "MoPd8Pt2", "space_group": "P-1", "property": "plasma frequency and Fermi velocity", "method": {"name": "r²SCAN", "program": "The DFT code and BoltzTraP2 26.3.1", "known_error": "In our tests on 28 metals, its plasma frequencies missed the measured ones by 13% in the median and were mostly too high, most of all in the magnets Fe and FeSn, at 1.7 and 2.6 times the measured."}, "notes": ["BoltzTraP2 interpolated the bands from 14444 irreducible k-points. The sums over the Fermi surface are at 300 K, without spin–orbit coupling. The plasma frequency is Drude's, unscreened. All electrons are taken to have one mean free path λ, which isn't calculated. Correlations that make electrons heavier are left out."], "structure": {"cell": {"a": 4.773, "b": 4.801, "c": 7.322, "alpha": 89.51, "beta": 83.7, "gamma": 80.02}, "sites": [["Mo", "1a", 0, 0, 0], ["Pd", "2i", 0.0865, 0.8152, 0.6416], ["Pd", "2i", 0.2675, 0.4524, 0.9106], ["Pd", "2i", 0.3643, 0.2732, 0.5454], ["Pd", "2i", 0.4585, 0.0943, 0.1778], ["Pt", "2i", 0.1793, 0.6496, 0.2668]], "relaxed_in": "r²SCAN", "starting_structure": "a calculated one from the Alexandria database"}, "values": {"plasma_frequency_eV": 3.17, "rms_fermi_velocity_1e5_m_per_s": 2.64, "resistivity_times_mean_free_path_1e-16_ohm_m2": 14.7, "lowest_plasma_frequency_eV": 2.93, "highest_plasma_frequency_eV": 3.31, "resistivity_times_mean_free_path_along_best_axis_1e-16_ohm_m2": 13.8, "resistivity_times_mean_free_path_along_worst_axis_1e-16_ohm_m2": 16.7}, "ground_state": {"method": "r²SCAN", "program": "dft", "energy_above_hull_meV_per_atom": 25, "magnetic_order": "none"}, "notes_on_the_results": {"notes": ["The plasma frequency is 3.31 eV at 25° from [1−10], 3.27 at 21° from [110] and 2.93 at 8° from [01−1], with a root mean square of 3.17. On their own k-mesh, these sums have 0.82 states per eV and atom at the Fermi level.", "The resistivity times λ is 13.8 × 10⁻¹⁶ Ω m² at 17° from the normal to the ac plane, 14.0 at 3° from a and 16.7 at 17° from the normal to the ab plane, with a harmonic mean of 14.7."]}, "run_times": {"this_property": ["r²SCAN single point with band energies, 33 runs (11 atoms, 288 k-points): from 13 s (bands at 242 k-points) to 57 s (bands at 662 k-points) on 16 vCPUs, summing to 15 min.", "BoltzTraP2, band interpolation and Boltzmann transport, 3 runs (11 atoms): from 4 s (9 bands, 242 irreducible k-points) to 21 s (11 bands, 1,756 irreducible k-points) on 4 vCPUs (AMD EPYC), summing to 30 s.", "BoltzTraP2, band interpolation and Boltzmann transport, 2 runs (11 atoms, 11 bands): 45 s (4,915 irreducible k-points) and 11 min (14,444 irreducible k-points) on 32 vCPUs.", "Together these used 10 vCPU-hours."]}}